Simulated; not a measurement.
{"material": "amorphous Si₉₁Zr₉ oxynitride with 39% N", "family": "silicate glasses and oxynitrides", "design": {"base": "Si", "second": "Zr", "second_percent": 9, "third": null, "third_percent": 0, "fourth": null, "fourth_percent": 0, "nitrogen": 39}, "nominal_atomic_percent": {"N": 24.41, "O": 38.18, "Si": 34.04, "Zr": 3.37}, "method": "One cell of this glass, which learned potentials quenched from the melt and DFT then relaxed. One cell's values scatter about the glass's. Springs kept the hot anions from pairing. So fast a quench leaves more disorder than a real glass has, and the composition may really crystallise or unmix. VASP then calculated the cells in r²SCAN+rVV10 at one k-point, without spin. A cell counts as relaxed if no force is over 0.15 eV/Å. A learned potential proposes how the ions follow a strain or a field, and directions in which it slides are pinned. That can leave one cell's modulus a fifth too high. The moduli are Voigt's averages, an upper bound. Neighbours are counted within 1.32 times the cation's usual distance to its three nearest anions, and their means are over the cations. The mean bond length averages each kind of bond's median. The formation energy is from the elements' crystals and molecules, whose runs had their own cutoff and k-meshes, with no correction. The electrons' responses are plain r²SCAN's. The spectrum is of independent electrons on a finer mesh, with the empty bands raised by HSE06's shift. Tauc's line is fitted where α is 30,000 to 200,000 per cm, and no gap is given where it ends well below the cells' lowest transitions. The index is at 633 nm, from ε∞ in a finite field, with that spectrum's dispersion.", "check_against_measurements": {"summary": "Against measurements on dense films and bulk glasses of oxides and oxynitrides, this method's mean error, and its root-mean-square error in a change, were: density 1% low and 5% (45 cases); Young's modulus 18% low and 21% (29 cases); index 1% high and 3% (34 cases); dielectric constant κ 3% low and 37% (76 cases); Tauc gap 13% low and 23% (31 cases, and 1 with no value). Over amorphous materials of all sorts, they were 1% high and 2% for 50 bond lengths, and 1% high and 13% for 53 coordination numbers. No formation energy or thermal conductivity was compared.", "properties": {"density": {"bar": "met", "least_change_taken_as_resolved": "12%"}, "Young's modulus": {"bar": "missed, with an error in a change of 21% (23% among films), against a bar of 11% and 64% for predicting no change", "least_change_taken_as_resolved": "26%"}, "refractive index": {"bar": "missed, with an error in a change of 4.1% among films, against a bar of 3.5% and 19% for predicting no change", "least_change_taken_as_resolved": "7%"}, "dielectric constant κ": {"bar": "missed, with an error in a change of 37% (45% among films), against a bar of 15% and 90% for predicting no change", "least_change_taken_as_resolved": "57%"}, "Tauc gap": {"bar": "missed, with an error in a change of 23%, against a bar of 9% and 39% for predicting no change", "least_change_taken_as_resolved": "26%"}, "mean bond length": {"bar": "missed, with an error in a change of 2.7% among films, against a bar of 2% and 22% for predicting no change", "least_change_taken_as_resolved": "4%"}, "mean coordination number": {"bar": "missed, with an error in a change of 13% (15% among films), against a bar of 10% and 69% for predicting no change", "least_change_taken_as_resolved": "17%"}}}, "atoms_in_the_cell": {"N": 24, "O": 38, "Si": 34, "Zr": 3}, "density_g_per_cm3": 2.91, "youngs_modulus_gpa": 133.838, "mean_coordination": 4.135, "mean_bond_length_angstrom": 1.733, "formation_energy_ev_per_atom": -2.166, "static_dielectric_constant": 7.126, "refractive_index": 1.772, "tauc_gap_ev": 3.828, "bulk_modulus_gpa": 93.067, "shear_modulus_gpa": 53.097, "electronic_dielectric_constant": 3.066, "hse06_gap_between_levels_at_gamma_ev": 3.975, "failures": [], "structure_from_the_learned_potential": {"cubic_cell_side_angstrom": 10.745, "positions_angstrom": {"N": [[1.426, 9.762, 4.814], [3.785, 9.263, 4.527], [1.662, 7.425, 7.898], [3.655, 9.665, 0.362], [4.297, 1.111, 9.407], [4.785, 2.485, 7.316], [10.52, 7.429, 5.163], [6.976, 0.501, 8.757], [9.18, 9.864, 10.059], [8.011, 1.802, 0.332], [0.015, 10.037, 6.899], [1.284, 2.042, 8.958], [4.069, 3.638, 4.948], [8.88, 3.744, 2.214], [6.236, 4.828, 3.154], [3.031, 1.692, 0.842], [0.378, 0.704, 0.526], [9.259, 9.382, 4.356], [2.333, 7.843, 2.665], [5.359, 7.466, 3.496], [1.962, 5.665, 5.89], [10.724, 4.726, 4.171], [4.256, 6.035, 6.666], [10.336, 3.455, 0.033]], "O": [[2.231, 2.523, 6.695], [0.971, 2.601, 2.397], [6.564, 2.384, 2.641], [0.839, 5.904, 1.261], [2.066, 4.061, 0.147], [9.629, 1.464, 9.066], [3.974, 6.175, 1.396], [5.641, 0.594, 1.049], [4.391, 4.112, 10.49], [9.996, 2.06, 4.082], [6.037, 6.143, 10.678], [7.887, 0.164, 2.536], [2.047, 10.666, 2.517], [8.248, 7.187, 9.899], [5.761, 8.139, 6.231], [7.946, 4.539, 10.237], [0.68, 8.565, 0.579], [2.68, 9.74, 7.257], [3.908, 3.584, 2.272], [3.698, 5.632, 3.767], [6.67, 6.068, 8.121], [0.211, 5.706, 9.567], [6.649, 5.92, 5.486], [5.431, 10.606, 7.058], [1.217, 9.772, 9.281], [10.223, 7.649, 2.5], [10.411, 5.583, 6.999], [3.685, 6.762, 9.653], [7.863, 3.424, 4.751], [2.561, 4.815, 8.355], [9.62, 2.481, 6.614], [5.492, 8.809, 8.925], [7.825, 8.884, 7.834], [10.134, 7.933, 8.427], [8.02, 0.856, 5.215], [3.488, 0.889, 5.346], [6.521, 9.746, 4.354], [8.043, 6.94, 3.572]], "Si": [[7.258, 5.927, 9.67], [0.174, 6.518, 8.201], [3.447, 5.199, 5.379], [6.605, 6.323, 3.903], [6.445, 9.727, 8.016], [5.364, 8.716, 4.7], [10.453, 3.408, 3.231], [10.654, 9.209, 5.379], [2.387, 9.378, 3.447], [0.307, 5.749, 5.418], [7.01, 1.186, 1.626], [9.422, 7.724, 3.88], [4.484, 5.81, 10.653], [0.095, 1.971, 10.106], [8.324, 0.695, 9.748], [0.138, 9.896, 10.571], [5.878, 6.546, 6.759], [5.421, 1.152, 8.157], [8.694, 3.436, 0.509], [3.35, 3.342, 0.825], [3.742, 2.339, 6.006], [7.476, 3.626, 3.187], [4.676, 4.213, 3.473], [1.572, 1.227, 1.683], [4.196, 0.503, 0.251], [1.132, 9.106, 7.79], [2.695, 6.113, 7.423], [3.846, 6.992, 2.76], [2.893, 10.157, 5.675], [7.954, 10.425, 4.098], [0.861, 7.447, 1.743], [8.858, 2.235, 5.225], [0.636, 4.813, 0.077], [8.762, 8.495, 9.098]], "Zr": [[3.112, 2.899, 8.692], [3.568, 8.822, 9.436], [0.419, 1.462, 7.233]]}}, "structure_relaxed_by_dft": {"cubic_cell_side_angstrom": 10.743, "positions_angstrom": {"N": [[1.443, 9.746, 4.818], [3.801, 9.276, 4.515], [1.658, 7.427, 7.904], [3.664, 9.644, 0.395], [4.291, 1.071, 9.409], [4.769, 2.479, 7.329], [10.523, 7.432, 5.168], [6.974, 0.489, 8.752], [9.183, 9.868, 10.044], [8.008, 1.809, 0.331], [0.032, 10.049, 6.9], [1.287, 2.021, 8.952], [4.071, 3.645, 4.954], [8.886, 3.749, 2.216], [6.233, 4.834, 3.136], [3.028, 1.685, 0.844], [0.376, 0.705, 0.523], [9.265, 9.387, 4.355], [2.336, 7.845, 2.661], [5.357, 7.465, 3.485], [1.965, 5.672, 5.901], [10.722, 4.724, 4.183], [4.256, 6.035, 6.677], [10.334, 3.461, 0.026]], "O": [[2.22, 2.513, 6.685], [0.959, 2.6, 2.395], [6.562, 2.397, 2.633], [0.854, 5.904, 1.264], [2.062, 4.05, 0.154], [9.626, 1.475, 9.059], [3.963, 6.164, 1.388], [5.645, 0.591, 1.057], [4.387, 4.104, 10.484], [9.993, 2.067, 4.1], [6.025, 6.147, 10.664], [7.901, 0.182, 2.537], [2.031, 10.665, 2.518], [8.239, 7.193, 9.897], [5.768, 8.131, 6.213], [7.938, 4.54, 10.236], [0.669, 8.561, 0.578], [2.701, 9.73, 7.259], [3.907, 3.58, 2.277], [3.691, 5.631, 3.768], [6.679, 6.061, 8.112], [0.203, 5.727, 9.581], [6.632, 5.903, 5.476], [5.432, 10.597, 7.045], [1.232, 9.765, 9.287], [10.227, 7.64, 2.509], [10.406, 5.589, 7.005], [3.674, 6.758, 9.624], [7.849, 3.43, 4.748], [2.55, 4.799, 8.368], [9.587, 2.502, 6.634], [5.485, 8.793, 8.914], [7.822, 8.873, 7.814], [10.127, 7.94, 8.417], [8.017, 0.862, 5.22], [3.507, 0.891, 5.34], [6.536, 9.74, 4.344], [8.046, 6.937, 3.585]], "Si": [[7.256, 5.928, 9.665], [0.172, 6.525, 8.207], [3.444, 5.204, 5.385], [6.6, 6.323, 3.895], [6.441, 9.714, 8.005], [5.373, 8.717, 4.684], [10.447, 3.411, 3.232], [10.658, 9.213, 5.382], [2.397, 9.381, 3.443], [0.31, 5.755, 5.428], [7.014, 1.194, 1.624], [9.424, 7.725, 3.89], [4.471, 5.81, 10.64], [0.095, 1.976, 10.102], [8.322, 0.701, 9.741], [0.14, 9.894, 10.567], [5.878, 6.54, 6.756], [5.413, 1.141, 8.158], [8.693, 3.44, 0.505], [3.347, 3.337, 0.831], [3.741, 2.338, 6.007], [7.477, 3.638, 3.179], [4.68, 4.207, 3.476], [1.565, 1.226, 1.679], [4.2, 0.486, 0.263], [1.145, 9.109, 7.787], [2.706, 6.113, 7.451], [3.845, 6.99, 2.753], [2.912, 10.155, 5.674], [7.963, 10.431, 4.097], [0.865, 7.447, 1.746], [8.845, 2.249, 5.237], [0.636, 4.816, 0.078], [8.755, 8.498, 9.089]], "Zr": [[3.109, 2.888, 8.715], [3.561, 8.841, 9.446], [0.408, 1.483, 7.223]]}}, "run_times": ["melt and quench on the learned potential PET-MAD-S 1.6 (with VASP's single points, to correct its pressure), 6 runs (96 to 99 atoms): 3,021 to 7,133 s each on 4 vCPUs (AMD EPYC, Intel Xeon).", "r²SCAN+rVV10 relaxation in VASP, 6 runs (96 to 99 atoms): 224 to 471 s each on 16 vCPUs (AMD EPYC, Intel Xeon).", "r²SCAN response to a field in VASP, 4 runs (96 to 99 atoms): 612 to 1,815 s each on 16 vCPUs (AMD EPYC, Intel Xeon).", "r²SCAN+rVV10 force constants in VASP, 4 runs (96 to 99 atoms): 315 to 1,145 s each on 16 vCPUs (AMD EPYC, Intel Xeon).", "r²SCAN+rVV10 elastic constants in VASP, 6 runs (96 to 99 atoms): 576 to 1,153 s each on 16 vCPUs (AMD EPYC, Intel Xeon).", "HSE06 levels in VASP, 4 runs (96 to 99 atoms): 94 to 166 s each on 16 vCPUs (AMD EPYC, Intel Xeon).", "r²SCAN optical spectrum in VASP, 4 runs (96 to 99 atoms): 289 to 758 s each on 16 vCPUs (AMD EPYC, Intel Xeon)."]}